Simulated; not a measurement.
{"formula": "La4N2Te2Se", "space_group": "C2/m", "property": "band gap", "method": {"name": "HSE06, without phonons or spin–orbit coupling, but for the values that name the coupling", "program": "dft", "known_error": "In our tests on 150 semiconductors to which it gave 1 to 4 eV, HSE06 missed the measured gap by 0.3 eV on average, and was up to about 1 eV too narrow in ionic ones."}, "notes": ["The change that spin–orbit coupling makes to the gap is from HSE06 made self-consistent with it.", "In our tests on 16 gaps under 4 eV, HSE06 with the coupling was 0.2 eV narrower than measured on average, and it can be 1 eV narrower in an ionic crystal.", "Coordinates of k are in the reciprocal axes of the conventional cell."], "values": {"band_gap_eV": 1.34, "gap_type": "direct", "valence_top_at": "Γ", "conduction_bottom_at": "Γ", "least_direct_gap_eV": 1.34, "band_gap_with_spin_orbit_eV": 1.21, "least_direct_gap_with_spin_orbit_eV": 1.21}, "structure": {"cell": {"a": 16.084, "b": 4.196, "c": 7.754, "beta": 110.34}, "sites": [["La", "4i", 0.2117, 0, 0.155], ["La", "4i", 0.4591, 0, 0.2396], ["N", "4i", 0.3265, 0, 0.0234], ["Te", "4i", 0.1318, 0, 0.5354], ["Se", "2a", 0, 0, 0]], "relaxed_in": "r²SCAN+rVV10", "starting_structure": "a calculated one from the Alexandria database"}, "ground_state": {"method": "r²SCAN+rVV10", "program": "dft", "energy_above_hull_meV_per_atom": 5, "band_gap_eV": 0.97, "band_gap_with_spin_orbit_eV": 0.87, "magnetic_order": "none"}, "notes_on_the_results": {"notes": ["The conduction bands are as low at the zone-boundary point k = (1, 0, 0), to within 0.01 eV."]}, "run_times": {"this_property": ["HSE06 single point with band energies (9 atoms, 80 k-points, bands at 6 k-points): 44 s on 16 vCPUs (AMD EPYC).", "HSE06 single point (9 atoms, 16 k-points): 11 s on 16 vCPUs (AMD EPYC).", "HSE06+SOC single point (9 atoms, 16 k-points): 53 s on 16 vCPUs (AMD EPYC).", "Together these used 29 vCPU-minutes."]}}